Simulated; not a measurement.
{"material": "GaN with Si on 6.25% of the cation sites and compensating vacancies on 2.08% of the cation sites, stress-free", "series": ["Wurtzites with 3 Si on cation sites and 1 cation vacancy, in a cell of 48 formula units, stress-free: the host changes", "GaN with 3 X on cation sites and 1 cation vacancy, in a cell of 48 formula units, stress-free: the element X changes", "GaN with 3n Si on cation sites and n cation vacancies, in a cell of 48 formula units, stress-free: the number n changes"], "method": "Plane-wave PAW DFT in our DFT code, with static nuclei, in a neutral periodic cell of 48 formula units, Ga44Si3N48. Structures were searched with the learned potential PET-MAD, which also proposed the steps, and relaxed on r²SCAN+rVV10's forces at the k-point (¼, ¼, ¼). Values in r²SCAN, PBEsol and LDA are each relaxed again in that functional, on its own lattice, and HSE06's are single points on the r²SCAN+rVV10 structures. Energies, gaps and charges are taken on four k-points that include Γ, after a search for lower electronic states, which also tries spin in the main method, and in the others if the gap is narrow. A gap is between the last filled and the first empty level there, a defect's included. The smooth cutoff is centred at 570 eV, or 510 eV in HSE06. The cell's size and c/a are free, and it keeps its hexagonal shape. The cations are in one fixed quasi-random arrangement. Coordinations are Hoppe's effective ones, with their weighted bond lengths. The dopants' and vacancies' sites aren't searched again in the reversed state, so it can differ in energy. Uniform reversal is a climbing elastic band on which the columns of atoms along c are held in step. The atoms are otherwise free. A barrier is its top over the starting state. That top wasn't tested for a second unstable direction, so a lower way may lie beside it. The polarisation is half the charge that a reversal moves along c, by Berry phases. Those phases, and the images' and the reversed state's energies, are at (¼, ¼, ¼). The steepest slope is the field along c at which the band's own path would run downhill throughout. Nothing is relaxed in a field, so it only estimates the intrinsic coercive field. Real films switch by nuclei and moving walls, at lower fields. The free path holds no atoms, and its barrier depends on the cell's size. It was searched with PET-MAD, on which its way between the saddles rests. The other methods have only the saddle that is highest in the main one.", "known_errors": ["The checks against measurements give mean differences, for r²SCAN+rVV10 unless another method is named. Our marks were set beforehand. A value's is in brackets, and changes between compositions or stresses have to be within 50% of their size, with 80% going the right way.", "The polarisation, against the remanent one of AlScN, AlBN, AlYN, AlGdN, GaScN and ZnMgO films: 7% off on 15 values (mark 10%); the changes are 37% off; 6 of 6 go the right way. This met our marks.", "The steepest slope of a uniform reversal's energy against its polarisation, in stress-free cells, against alloy films' coercive fields: 4.0 times as large on 9 values (mark 50%). This missed our marks. In clamped AlScN it's 6 times. Films switch by nuclei and moving walls.", "That slope's relative changes, against those of coercive fields: the changes are 39% off; 12 of 14 go the right way. This met our marks.", "Barriers have no measured values. Other dopants weren't checked, nor the effects of vacancies.", "VASP's r²SCAN+rVV10 differs by 1% on 6 barriers (of 228 meV per formula unit on average).", "In undoped crystals, on 24 barriers (of 409 meV per formula unit on average), the differences from the RPA are 3% for r²SCAN+rVV10, 4% for r²SCAN, 8% for PBEsol, 4% for LDA and 2% for HSE06.", "The free path is searched twice, the second time harder, and the lower sound one is kept. ", "Our DFT code warns that the Berry phases' mesh is coarse, but 2×2×4 k-points changed 7 polarisations by 0.2% at most.", "Another quasi-random arrangement of the dopants changed 12 uniform barriers by 4% on average, and 19 meV per formula unit at most."], "starting_state": {"r²SCAN+rVV10": {"a_A": 3.161, "c_A": 5.154, "c_over_a": 1.63, "mean_u": 0.3766, "least_and_most_buckling_of_a_column_A": [0.48, 0.76], "volume_per_cation_site_A3": 22.3, "by_element": {"Ga": {"coordination": 4.0, "bond_A": 1.94, "bader_charge_e": 1.67}, "Si": {"coordination": 3.9, "bond_A": 1.766, "bader_charge_e": 3.15}, "N": {"coordination": 3.8, "bond_A": 1.923, "bader_charge_e": -1.73}}}, "gap_eV": {"r²SCAN+rVV10": 1.35, "HSE06": 2.26}}, "uniform_reversal": {"by the layered hexagonal structure": {"motion": "Each buckled layer flattens, and buckles the other way.", "barrier_meV_per_formula_unit": {"r²SCAN+rVV10": 459.8, "r²SCAN": 464.9, "PBEsol": 436.6, "LDA": 452.5, "HSE06": 460.3}, "polarisation_uC_per_cm2": {"r²SCAN+rVV10": 136.0, "r²SCAN": 135.4, "PBEsol": 135.6, "LDA": 138.4}, "steepest_slope_as_a_field_there_and_back_MV_per_cm": {"r²SCAN+rVV10": [40.4, 40.4], "r²SCAN": [39.3, 39.0], "PBEsol": [38.7, 38.7], "LDA": [40.3, 40.3]}, "reversed_state's_energy_meV_per_formula_unit": {"r²SCAN+rVV10": -0.1, "r²SCAN": -0.1, "PBEsol": 0.0, "LDA": 0.0}, "r²SCAN+rVV10": {"anions'_mean_travel_against_the_cations_A": 1.274, "effective_charge_of_an_anion_over_that_travel_e": -2.97, "images": {"charge_switched_uC_per_cm2": [0.0, 6.3, 17.0, 35.9, 63.8, 97.9, 136.1, 174.4, 208.6, 236.5, 255.2, 265.9, 272.1], "energy_meV_per_formula_unit": [0.0, 22.7, 83.6, 179.2, 303.0, 414.5, 460.4, 414.2, 301.9, 177.7, 82.9, 22.4, -0.1], "largest_force_left_eV_per_A": 0.08}}, "top": {"r²SCAN+rVV10": {"a_A": 3.276, "c_A": 4.712, "c_over_a": 1.438, "mean_u": 0.5, "least_and_most_buckling_of_a_column_A": [0.0, 0.0], "volume_per_cation_site_A3": 21.9, "by_element": {"Ga": {"coordination": 3.5, "bond_A": 1.929, "bader_charge_e": 1.71}, "Si": {"coordination": 3.7, "bond_A": 1.774, "bader_charge_e": 3.14}, "N": {"coordination": 3.4, "bond_A": 1.915, "bader_charge_e": -1.76}}}, "gap_eV": {"r²SCAN+rVV10": 1.77, "HSE06": 2.63}}}}, "lowest_free_path_found": {"search": "PET-MAD relaxed 10 paths, towards 1 reversed state. The one that was kept, by its r²SCAN+rVV10 top, began as the route by the layered hexagonal structure, taken by single columns. It has 24 high summits in PET-MAD, of which r²SCAN+rVV10 refined 1.", "barrier_meV_per_formula_unit": {"r²SCAN+rVV10": 97.8, "r²SCAN": 92.2, "PBEsol": 91.8, "LDA": 98.6, "HSE06": 88.8}, "r²SCAN+rVV10": {"barrier_eV_per_cell": 4.69, "barrier_over_the_lowest_uniform_one": 0.21, "columns_at_the_top": {"under a fifth of the way": 16, "on their way": 1, "over four fifths of the way": 7}}, "top": {"r²SCAN+rVV10": {"a_A": 3.175, "c_A": 5.224, "c_over_a": 1.645, "mean_u": 0.4525, "least_and_most_buckling_of_a_column_A": [-0.8, 0.8], "volume_per_cation_site_A3": 22.81, "by_element": {"Ga": {"coordination": 3.9, "bond_A": 1.937, "bader_charge_e": 1.68}, "Si": {"coordination": 3.9, "bond_A": 1.759, "bader_charge_e": 3.16}, "N": {"coordination": 3.8, "bond_A": 1.919, "bader_charge_e": -1.73}}}, "gap_eV": {"r²SCAN+rVV10": 1.61, "HSE06": 2.52}}}, "changes": {"from": "GaN, stress-free", "the barrier to uniform reversal by the layered hexagonal structure, in meV per formula unit": {"r²SCAN+rVV10": -30.4, "r²SCAN": -30.5, "PBEsol": -31.5, "LDA": -34.5, "HSE06": -29.4, "methods_agree_on_the_sign": "yes"}, "the barrier on the lowest free path found, in meV per formula unit": {"r²SCAN+rVV10": -28.4, "r²SCAN": -27.8, "PBEsol": -26.7, "LDA": -28.0, "HSE06": -27.6, "methods_agree_on_the_sign": "yes"}, "the polarisation that reverses by the layered hexagonal structure, in μC/cm²": {"r²SCAN+rVV10": 1.8, "r²SCAN": 1.9, "PBEsol": 1.9, "LDA": 1.8, "methods_agree_on_the_sign": "yes"}}, "r²SCAN+rVV10_structure_at_the_top_by_the_layered_hexagonal_structure": {"cell_A": [[9.829, 0.0, 0.0], [0.0, 11.349, 0.0], [0.0, 0.0, 9.424]], "fractional_positions": {"Ga": "0.9975 0.0003 0.9686; 0.1658 0.2514 0.9683; 0.9971 0.1678 0.2169; 0.1661 0.4170 0.2188; 0.0043 0.0001 0.4685; 0.1675 0.2476 0.4701; 0.9983 0.1669 0.7208; 0.1692 0.4172 0.7200; 0.9940 0.4980 0.9679; 0.1675 0.7475 0.9702; 0.9962 0.6656 0.2161; 0.1672 0.9173 0.2109; 0.0029 0.4999 0.4698; 0.1686 0.7525 0.4664; 0.0001 0.6654 0.7199; 0.1686 0.9163 0.7260; 0.3353 0.0008 0.9689; 0.5032 0.2574 0.9779; 0.3354 0.1681 0.2145; 0.5128 0.4256 0.2673; 0.4970 0.2423 0.4629; 0.3371 0.1706 0.7241; 0.3399 0.4960 0.9772; 0.5060 0.7445 0.9600; 0.3380 0.6660 0.2176; 0.5021 0.9126 0.2141; 0.3276 0.5009 0.4625; 0.4931 0.7579 0.4747; 0.3361 0.6617 0.7195; 0.5004 0.9158 0.7229; 0.6674 0.0010 0.9683; 0.8315 0.2573 0.9689; 0.6684 0.1678 0.2208; 0.8253 0.4248 0.2531; 0.6655 0.0004 0.4692; 0.8362 0.2488 0.4691; 0.6655 0.1712 0.7183; 0.8231 0.4199 0.6850; 0.6636 0.5015 0.9689; 0.8264 0.7450 0.9602; 0.8307 0.9113 0.2183; 0.8382 0.7535 0.4745; 0.6633 0.6523 0.6700; 0.8313 0.9143 0.7181", "Si": "0.3322 0.0005 0.4685; 0.5022 0.4177 0.6762; 0.6661 0.6648 0.2614", "N": "0.9985 0.9973 0.2167; 0.1677 0.2493 0.2159; 0.0029 0.1641 0.4666; 0.1670 0.4132 0.4737; 0.0001 0.9979 0.7203; 0.1676 0.2486 0.7225; 0.9977 0.1675 0.9711; 0.1676 0.4193 0.9650; 0.9996 0.4993 0.2209; 0.1680 0.7506 0.2138; 0.0039 0.6692 0.4637; 0.1790 0.9216 0.4700; 0.9984 0.4996 0.7169; 0.1690 0.7484 0.7228; 0.9976 0.6678 0.9723; 0.1693 0.9183 0.9668; 0.3352 0.9992 0.2373; 0.5019 0.2549 0.2308; 0.3300 0.1532 0.4687; 0.4889 0.4091 0.4809; 0.3352 0.0021 0.7001; 0.4996 0.2631 0.7106; 0.3372 0.1664 0.9699; 0.5006 0.4167 0.9629; 0.3368 0.4986 0.2285; 0.5126 0.7441 0.2264; 0.3318 0.6679 0.4676; 0.4876 0.9267 0.4670; 0.3473 0.4932 0.7121; 0.5022 0.7487 0.7077; 0.3360 0.6647 0.9695; 0.4983 0.9142 0.9700; 0.6662 0.9996 0.2178; 0.8315 0.2545 0.2216; 0.6673 0.1653 0.4722; 0.8398 0.4142 0.4695; 0.6649 0.0012 0.7198; 0.8335 0.2516 0.7164; 0.6653 0.1677 0.9669; 0.8294 0.4196 0.9687; 0.6655 0.5171 0.2150; 0.8195 0.7423 0.2265; 0.6640 0.6810 0.4566; 0.8356 0.9202 0.4684; 0.6497 0.4923 0.7230; 0.8288 0.7448 0.7076; 0.6660 0.6661 0.9747; 0.8324 0.9132 0.9681"}}, "run_times": ["one route's r²SCAN+rVV10 relaxations and elastic bands in our DFT code, with starts and steps from PET-MAD (95 atoms): 873 s on 8 vCPUs (AMD EPYC).", "a search for paths with PET-MAD, and its r²SCAN+rVV10 saddles in our DFT code, 2 runs (95 atoms): 2,642 to 5,624 s each on 16 vCPUs (AMD EPYC).", "r²SCAN+rVV10 single points in our DFT code, with a search for lower electronic states and Bader charges (95 atoms): 337 s on 16 vCPUs (AMD EPYC).", "the phases, bands and saddle relaxed again in r²SCAN, in our DFT code, with steps from PET-MAD (95 atoms): 947 s on 8 vCPUs (AMD EPYC).", "r²SCAN single points in our DFT code, with a search for lower electronic states (95 atoms): 85 s on 16 vCPUs (AMD EPYC).", "the phases, bands and saddle relaxed again in PBEsol, in our DFT code, with steps from PET-MAD (95 atoms): 512 s on 8 vCPUs (AMD EPYC).", "PBEsol single points in our DFT code, with a search for lower electronic states (95 atoms): 130 s on 16 vCPUs (Intel Xeon).", "the phases, bands and saddle relaxed again in LDA, in our DFT code, with steps from PET-MAD (95 atoms): 598 s on 8 vCPUs (AMD EPYC).", "LDA single points in our DFT code, with a search for lower electronic states (95 atoms): 74 s on 16 vCPUs (AMD EPYC).", "HSE06 single points in our DFT code, with a search for lower electronic states (95 atoms): 57 s on one H200.", "r²SCAN+rVV10 single points in our DFT code, with a search for lower electronic states and Berry phases (95 atoms): 139 s on 16 vCPUs (AMD EPYC).", "r²SCAN single points in our DFT code, with a search for lower electronic states and Berry phases (95 atoms): 122 s on 16 vCPUs (AMD EPYC).", "PBEsol single points in our DFT code, with a search for lower electronic states and Berry phases (95 atoms): 114 s on 16 vCPUs (AMD EPYC).", "LDA single points in our DFT code, with a search for lower electronic states and Berry phases (95 atoms): 92 s on 16 vCPUs (AMD EPYC)."]}